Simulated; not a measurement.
{"formula": "Y3FeGa3Ge2", "space_group": "P-62m", "property": "orbital make-up of the electronic states", "method": {"name": "r²SCAN, with Löwdin's projections of the states", "program": "our DFT code", "known_error": "In our tests on 61 crystals, our DFT code and VASP agreed within 0.05 eV on a centre and 1 point on a share nine times in ten, but another choice of orbitals often changes a share by 10 to 60% of itself, and typically moves a centre by 0.1 eV, or by 0.3 for an early metal's d and 0.7 for a metal's p."}, "notes": ["Our DFT code projects the states on free atoms' orbitals, made orthogonal by Löwdin's method, and our own script averages over energy, so counts and shares are approximate.", "A shell's centre is the mean energy of the middle 80% of its filled states, over all its element's atoms, and its marks are the means around their 10% and 90% points. Its count includes its share of the bonds, so a formally empty shell has one too.", "Energies are from the Fermi level, and states are counted down to −12 eV, or −17 for Y 4d, Ga 4s, Ga 4p, Ge 4s and Ge 4p. A shell may have gaps between its marks, so its centre is a mean and needn't be a level. Weight in a distant band can pull a mark far out, and the centre too.", "Densities of states are of both spins, and are converged to about 5%, except beside narrow peaks and in dips. Those at the Fermi level are averaged over about 0.1 eV, so beside a steep edge they take in its tail.", "The rest of the states lies in shells that aren't named, such as most elements' outer s, or in no orbital, as between the atoms. Most metals' empty p shells aren't projected on, so their neighbours' counts and shares take in part of that weight.", "The d shell of Y is wide enough to take in part of the neighbours' states, so its weight in the filled states and at the Fermi level can be too high.", "The remaining notes are on the crystal's structure and ground state.", "r²SCAN puts the magnetic metals Cr, Fe and Co too low in energy beside many of their compounds, so one that has been made can seem unstable, most of all where that element is among its competing phases.", "r²SCAN can give a metal moments that are too large, or that the real one lacks, and can choose the wrong order."], "structure": {"cell": {"a": 6.99, "c": 4.133}, "sites": [["Y", "3f", 0.4054, 0, 0], ["Fe", "1a", 0, 0, 0], ["Ga", "3g", 0.7743, 0, 0.5], ["Ge", "2d", "1/3", "2/3", 0.5]], "relaxed_in": "r²SCAN", "starting_structure": "a calculated one from the Alexandria database"}, "values": {"filled_shells": {"Y 4d": {"electrons_per_atom": 2.1, "centre_eV": -2.56, "lower_mark_eV": -7.5, "upper_mark_eV": -0.5}, "Fe 3d": {"electrons_per_atom": 6.8, "centre_eV": -1.91, "lower_mark_eV": -3.3, "upper_mark_eV": -0.3}, "Ga 4s": {"electrons_per_atom": 1.1, "centre_eV": -6.64, "lower_mark_eV": -9.7, "upper_mark_eV": -2.3}, "Ga 4p": {"electrons_per_atom": 2.2, "centre_eV": -3.29, "lower_mark_eV": -8.2, "upper_mark_eV": -0.9}, "Ge 4s": {"electrons_per_atom": 1.3, "centre_eV": -8.77, "lower_mark_eV": -10.2, "upper_mark_eV": -4.6}, "Ge 4p": {"electrons_per_atom": 3.0, "centre_eV": -2.68, "lower_mark_eV": -5.9, "upper_mark_eV": -0.9}}, "states_at_the_fermi_level_per_eV_per_atom": 0.18, "mean_states_per_eV_per_atom_in_ranges_from_the_fermi_level": {"−1.5 to 0 eV": 0.56, "−0.3 to 0 eV": 0.53, "0 to 0.3 eV": 0.23, "0 to 1.5 eV": 0.46}, "shares_at_the_fermi_level_percent": {"Fe 3d": 41, "Y 4d": 35, "Ga 4p": 8, "Ge 4p": 8, "Ga 4s": 1, "the rest": 6}, "states_at_the_fermi_level_per_eV_per_atom_of_its_element": {"Y 4d": 0.19, "Fe 3d": 0.65, "Ga 4s": 0.007, "Ga 4p": 0.043, "Ge 4s": 0.001, "Ge 4p": 0.061}}, "ground_state": {"method": "r²SCAN", "program": "our DFT code", "energy_above_hull_meV_per_atom": 60, "magnetic_order": "antiferromagnetic"}, "notes_on_the_results": {"notes": ["Within 1.5 eV of the Fermi level the density of states, per eV and atom and averaged over about 0.1 eV, is highest (0.77) at the lower end of that range. Within 1.5 eV of the Fermi level it is lowest (0.15) at +0.05 eV.", "The remaining notes are on the crystal's structure and ground state.", "Against the structure on which the magnetic orders were first compared, the lowest one's relaxation shifts atoms by up to 0.04 Å."]}, "run_times": {"this_property": ["Our DFT code, r²SCAN single point with density of states (18 atoms, 100 k-points, 968-point k-mesh for the density of states, spin-polarised): 70 s on 16 vCPUs (AMD EPYC)."]}}